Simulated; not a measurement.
{"formula": "BaPb3O4", "space_group": "P-62c", "property": "effective masses", "method": {"name": "r²SCAN without spin–orbit coupling or phonons, as the bare bands' conductivity masses, averaged over each edge's carriers at 300 K", "program": "The DFT code and BoltzTraP2 26.3.1", "known_error": "In our tests against HSE06 with spin–orbit coupling, r²SCAN's mean masses were 8% off for the electrons of 12 semiconductors and 13% off for the holes of nine, which were mostly too light."}, "notes": ["A carrier's mass is the harmonic mean over directions.", "The distance to the next band is the least at one k-point, among the states within 0.1 eV of the edge.", "Spin–orbit coupling on its heavy atoms can change the masses markedly.", "The remaining notes are on the crystal's structure and ground state.", "The gap in r²SCAN is typically 20 to 30% too narrow, by our tests."], "structure": {"cell": {"a": 7.892, "c": 6.233}, "sites": [["Ba", "2c", "1/3", "2/3", 0.25], ["Pb", "6h", 0.3458, 0.1653, 0.25], ["O", "2d", "2/3", "1/3", 0.25], ["O", "6g", 0.3959, 0, 0]], "relaxed_in": "r²SCAN", "starting_structure": "a calculated one from the Materials Project"}, "values": {"electron_mass_mₑ": 0.37, "electron_masses_by_direction_mₑ": {"in the ab plane": 0.3, "along c": 0.74}, "electron_density_of_states_mass_mₑ": 0.39, "effective_density_of_conduction_states_at_300_K_per_cm3": 6e+18, "conduction_bottom_at": "Γ", "distance_to_the_next_conduction_band_eV": 0.22, "hole_mass_mₑ": 1.3, "hole_masses_by_direction_mₑ": {"in the ab plane": 1.1, "along c": 2.0}, "hole_density_of_states_mass_mₑ": 2.0, "effective_density_of_valence_states_at_300_K_per_cm3": 7.4e+19, "valence_top_at": "Γ", "distance_to_the_next_valence_band_eV": 0.0}, "ground_state": {"method": "r²SCAN", "program": "dft", "energy_above_hull_meV_per_atom": 0, "magnetic_order": "none"}, "notes_on_the_results": {"notes": ["Two bands meet at the valence top, to within 5 meV."]}, "run_times": {"this_property": ["r²SCAN single point with band energies, 3 runs (16 atoms, 36 k-points): from 23 s (bands at 6 k-points) to 49 s (bands at 30 k-points) on 4 vCPUs (Intel Xeon), summing to 1.7 min.", "r²SCAN single point with band energies, 3 runs (16 atoms, 36 k-points): from 22 s (bands at 67 k-points) to 63 s (bands at 320 k-points) on 16 vCPUs (Intel Xeon), summing to 2.4 min.", "BoltzTraP2, band interpolation and Boltzmann transport (16 atoms, 6 bands, 107 irreducible k-points): 7 s on 4 vCPUs (AMD EPYC).", "Together these used 45 vCPU-minutes."]}}